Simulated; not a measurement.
{"formula": "Ca2PtGe", "space_group": "P2_1/m", "property": "orbital make-up of the electronic states", "method": {"name": "r²SCAN, with Löwdin's projections of the states", "program": "our DFT code", "known_error": "In our tests on 61 crystals, our DFT code and VASP agreed within 0.05 eV on a centre and 1 point on a share nine times in ten, but another choice of orbitals often changes a share by 10 to 60% of itself, and typically moves a centre by 0.1 eV, or by 0.3 for an early metal's d and 0.7 for a metal's p."}, "notes": ["Our DFT code projects the states on free atoms' orbitals, made orthogonal by Löwdin's method, and our own script averages over energy, so counts and shares are approximate.", "A shell's centre is the mean energy of the middle 80% of its filled states, over all its element's atoms, and its marks are the means around their 10% and 90% points. Its count includes its share of the bonds, so a formally empty shell has one too.", "Energies are from the Fermi level, and states are counted down to −12 eV, or −17 for Ge 4s and Ge 4p. A shell may have gaps between its marks, so its centre is a mean and needn't be a level. Weight in a distant band can pull a mark far out, and the centre too.", "Densities of states are of both spins, and are converged to about 5%, except beside narrow peaks and in dips. Those at the Fermi level are averaged over about 0.1 eV, so beside a steep edge they take in its tail.", "The rest of the states lies in shells that aren't named, such as most elements' outer s, or in no orbital, as between the atoms. Most metals' empty p shells aren't projected on, so their neighbours' counts and shares take in part of that weight.", "The empty d shell of Ca is projected on for the shares, and not for the counts.", "The d shell of Ca is wide enough to take in part of the neighbours' states, so its weight at the Fermi level can be too high.", "These states are calculated without spin–orbit coupling, which would split Pt 5d."], "values": {"filled_shells": {"Pt 5d": {"electrons_per_atom": 9.3, "centre_eV": -3.23, "lower_mark_eV": -4.2, "upper_mark_eV": -2.0}, "Ge 4s": {"electrons_per_atom": 1.6, "centre_eV": -8.56, "lower_mark_eV": -9.4, "upper_mark_eV": -3.6}, "Ge 4p": {"electrons_per_atom": 3.8, "centre_eV": -2.27, "lower_mark_eV": -4.7, "upper_mark_eV": -0.4}}, "states_at_the_fermi_level_per_eV_per_atom": 0.31, "mean_states_per_eV_per_atom_in_ranges_from_the_fermi_level": {"−1.5 to 0 eV": 0.51, "−0.3 to 0 eV": 0.46, "0 to 0.3 eV": 0.3, "0 to 1.5 eV": 0.52}, "shares_at_the_fermi_level_percent": {"Ge 4p": 38, "Ca 3d": 28, "Pt 5d": 15, "Ge 4s": 1, "the rest": 18}, "states_at_the_fermi_level_per_eV_per_atom_of_its_element": {"Ca 3d": 0.17, "Pt 5d": 0.18, "Ge 4s": 0.008, "Ge 4p": 0.47}}, "structure": {"cell": {"a": 5.44, "b": 4.502, "c": 8.289, "beta": 102.33}, "sites": [["Ca", "2e", 0.2067, 0.25, 0.4283], ["Ca", "2e", 0.7254, 0.25, 0.9258], ["Pt", "2e", 0.1761, 0.25, 0.7746], ["Ge", "2e", 0.6647, 0.25, 0.2736]], "relaxed_in": "r²SCAN", "starting_structure": "a calculated one from the Alexandria database"}, "ground_state": {"method": "r²SCAN", "program": "our DFT code", "energy_above_hull_meV_per_atom": 58, "magnetic_order": "none"}, "notes_on_the_results": {"notes": ["Within 1.5 eV of the Fermi level the density of states, per eV and atom and averaged over about 0.1 eV, is highest (0.75) at +1.00 eV. Within 1.5 eV of the Fermi level it is lowest (0.29) at +0.05 eV."]}, "run_times": {"this_property": ["Our DFT code, r²SCAN single point with density of states, 2 runs (8 atoms, 280 k-points, 1,560-point k-mesh for the density of states): 24 to 34 s each on 16 vCPUs (AMD EPYC).", "Of these, the runs added for the analysis of the shells (methods run: r²SCAN) used 6.4 vCPU-minutes.", "Of these, the runs added for the analysis of the Fermi level (methods run: r²SCAN) used 9.1 vCPU-minutes.", "A calculation may also rest on runs that weren't added for it."]}}